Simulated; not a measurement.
{"formula": "K2PdAs2", "space_group": "Cmcm", "property": "band gap", "method": {"name": "HSE06, without phonons or spin–orbit coupling, but for the values that name the coupling", "program": "dft", "known_error": "In our tests on nine compounds of Pd, Pt or Ir without moments, none an oxide, fluoride or chloride, HSE06 missed the measured gap by 0.3 eV on average, either way."}, "notes": ["HSE06's band edges were sought on its k-mesh, at points where the ground state's bands lie at or near their edges, and where its own levels pointed to a narrower gap. So a place that symmetry doesn't fix is usually taken from those bands, and is only rough.", "Coordinates of k are in the reciprocal axes of the conventional cell."], "values": {"band_gap_eV": 1.53, "gap_type": "indirect", "valence_top_at": "zone-boundary point k = (0, 1, 0.5)", "conduction_bottom_at": "near k = (0.53, 0.05, 0.33)", "least_direct_gap_eV": 1.59, "least_direct_gap_at": "zone-boundary point k = (0.5, 0.5, 0)", "band_gap_with_spin_orbit_eV": 1.53}, "structure": {"cell": {"a": 6.437, "b": 14.308, "c": 5.954}, "sites": [["K", "4c", 0, 0.2046, 0.25], ["K", "4c", 0, 0.5821, 0.25], ["Pd", "4a", 0, 0, 0], ["As", "8g", 0.1871, 0.8869, 0.25]], "relaxed_in": "r²SCAN+rVV10", "starting_structure": "a calculated one from the Materials Project"}, "ground_state": {"method": "r²SCAN+rVV10", "program": "dft", "energy_above_hull_meV_per_atom": 0, "band_gap_eV": 0.84, "magnetic_order": "none"}, "notes_on_the_results": {"notes": ["Spin–orbit coupling doesn't change the gap in r²SCAN on this structure, and so is taken not to change HSE06's."]}, "run_times": {"this_property": ["HSE06 single point with band energies (10 atoms, 75 k-points, bands at 8 k-points): 47 s on 16 vCPUs (AMD EPYC).", "r²SCAN single point, 2 runs (10 atoms): 6 s (36 k-points) and 15 s (160 k-points) on 4 vCPUs (AMD EPYC).", "r²SCAN single point with band energies (10 atoms, 96 k-points, bands at 98 k-points): 11 s on 16 vCPUs (AMD EPYC).", "r²SCAN single point with band energies, 2 runs (10 atoms, 96 k-points): 17 s (bands at 36 k-points) and 18 s (bands at 24 k-points) on 4 vCPUs (AMD EPYC).", "r²SCAN+SOC single point with band energies (10 atoms, 75 k-points, with a search for the band edges over many further k-points): 16 s on 16 vCPUs (AMD EPYC).", "Together these used 23 vCPU-minutes.", "Of these, the runs added for a study of the band edges with spin–orbit coupling (methods run: r²SCAN, r²SCAN+SOC) used 11 vCPU-minutes.", "A calculation may also rest on runs that weren't added for it."]}}